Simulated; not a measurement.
{"formula": "Ba4Ti11O26", "space_group": "P1", "property": "surface energy and band edges", "of": {"face": "(0 1 1)", "terminations": ["O, with O at 0.15 Å and Ba2O at 0.54 Å beneath it as cut", "Ba2O2, with O at 0.17 Å beneath it as cut"]}, "method": {"name": "r²SCAN on a slab", "program": "dft"}, "notes": ["The slab's two sides differ, so its energy and stress are their means, and any pair of numbers is in the order of the terminations.", "The slab is bare and stoichiometric. A learned potential (PET-OMat) chose its cut.", "The remaining notes are on the crystal's structure and ground state.", "In a wide-gap oxide of Ti, V, Nb, Ta, Mo or W, the gap in r²SCAN is typically 0 to 15% below the measured edge of absorption, by our tests."], "caution": "Some of these results are doubtful; see the notes after them.", "values": {"mean_surface_energy_J_per_m2": null, "ionisation_energy_eV": null, "electron_affinity_eV": null}, "structure": {"cell": {"a": 7.769, "b": 7.886, "c": 9.938, "alpha": 91.8, "beta": 113.01, "gamma": 104.22}, "sites": [["Ba", "1a", 0, 0, 0], ["Ba", "1a", 0.1627, 0.798, 0.4339], ["Ba", "1a", 0.5135, 0.9904, 0.0004], ["Ba", "1a", 0.6832, 0.7987, 0.4357], ["Ti", "1a", 0.041, 0.5591, 0.7904], ["Ti", "1a", 0.1557, 0.2394, 0.6748], ["Ti", "1a", 0.2349, 0.6603, 0.127], ["Ti", "1a", 0.3424, 0.4285, 0.4612], ["Ti", "1a", 0.3741, 0.3995, 0.0114], ["Ti", "1a", 0.4549, 0.1422, 0.3256], ["Ti", "1a", 0.5479, 0.5709, 0.7954], ["Ti", "1a", 0.6503, 0.2376, 0.6721], ["Ti", "1a", 0.843, 0.4253, 0.4583], ["Ti", "1a", 0.8507, 0.4028, 0.0109], ["Ti", "1a", 0.9528, 0.1406, 0.3227], ["O", "1a", 0.0328, 0.0519, 0.5282], ["O", "1a", 0.0934, 0.3872, 0.4763], ["O", "1a", 0.1059, 0.4229, 0.9874], ["O", "1a", 0.1617, 0.7554, 0.9326], ["O", "1a", 0.2218, 0.1618, 0.8493], ["O", "1a", 0.2239, 0.1773, 0.3409], ["O", "1a", 0.2826, 0.4999, 0.803], ["O", "1a", 0.3049, 0.5651, 0.3143], ["O", "1a", 0.3487, 0.9048, 0.2291], ["O", "1a", 0.3955, 0.2408, 0.1456], ["O", "1a", 0.4095, 0.3001, 0.6545], ["O", "1a", 0.4582, 0.6211, 0.115], ["O", "1a", 0.4684, 0.6308, 0.6014], ["O", "1a", 0.5314, 0.0482, 0.524], ["O", "1a", 0.5847, 0.3776, 0.4704], ["O", "1a", 0.5935, 0.4145, 0.9676], ["O", "1a", 0.6493, 0.78, 0.89], ["O", "1a", 0.7216, 0.1649, 0.8478], ["O", "1a", 0.7217, 0.1772, 0.3461], ["O", "1a", 0.7829, 0.4999, 0.8015], ["O", "1a", 0.812, 0.5632, 0.3306], ["O", "1a", 0.8547, 0.9266, 0.2346], ["O", "1a", 0.8853, 0.2496, 0.1446], ["O", "1a", 0.9158, 0.3058, 0.6661], ["O", "1a", 0.973, 0.6416, 0.6161], ["O", "1a", 0.982, 0.6253, 0.115]], "relaxed_in": "r²SCAN", "starting_structure": "a calculated one from the Materials Project", "slab": {"atoms": 123, "thickness_A": 16.3, "surface_cell": {"a": 7.77, "b": 12.88, "gamma": 81.3}}}, "ground_state": {"method": "r²SCAN", "program": "dft", "energy_above_hull_meV_per_atom": 35, "magnetic_order": "none"}, "notes_on_the_results": {"notes": ["As cut, the slab has an electric field inside, from a polar cut or from charge that passes between its sides, and it wasn't relaxed. Another termination of this face needn't have one. Such a field tilts a slab's levels, and makes its energy depend on its thickness. So its figures are unreliable, and none is given as a value.", "The cut breaks 16.2 Ba–O (2.67 to 3.22 Å) and 9.1 Ti–O (1.86 to 2.28 Å) bonds per nm², besides 1.0 Ba–O (3.25 Å) contacts, for the two new faces together.", "The remaining notes are on the crystal's structure and ground state.", "Another structure of this formula, one from the Materials Project in space group P1 too but with its atoms arranged differently, lies 12 meV per atom below the crystal."], "on_the_method": {"known_error": "None applies, since it gives no value."}}, "run_times": {"this_property": ["The learned potential PET-OMat, first guess at the structure, which DFT may not use (41 atoms): 20 s on 4 vCPUs (AMD EPYC).", "The learned potential PET-OMat, screening and relaxations of candidate slabs, 6 runs: from 2.4 min (at most 128 atoms, 1 face) to 11 min (at most 128 atoms, 13 faces) on 16 vCPUs, summing to 28 min.", "r²SCAN single point, 30 runs: from 12 s (41 atoms, 36 k-points) to 21 min (123 atoms, 42 k-points, cell with vacuum) on 16 vCPUs, summing to 3.0 h.", "r²SCAN single point (205 atoms, 28 k-points, cell with vacuum): 11 min on 32 vCPUs (Intel Xeon).", "r²SCAN relaxation in a fixed cell, 2 runs (3 k-points, cell with vacuum, 9 steps): 3.8 min (123 atoms) and 6.1 min (205 atoms) on 16 vCPUs (Intel Xeon).", "r²SCAN single point with band energies, 3 runs: from 16 s (41 atoms, 18 k-points, bands at 1 k-point) to 11 min (205 atoms, 6 k-points, bands at 17 k-points, cell with vacuum) on 16 vCPUs (Intel Xeon), summing to 12 min.", "HSE06 single point with band energies (41 atoms, 12 k-points, bands at 4 k-points): 1.9 min on 16 vCPUs (Intel Xeon).", "HSE06 single point (123 atoms, 2 k-points, cell with vacuum): 5.1 min on 16 vCPUs (Intel Xeon).", "Together these used 70 vCPU-hours.", "These runs were for 9 cuts of its faces together."]}}